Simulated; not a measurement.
{"formula": "LuPt2B", "space_group": "P6_222", "property": "electric field gradients and quadrupole couplings", "method": {"name": "r²SCAN", "program": "dft", "known_error": "These runs use's own PAW data, which differ from the ground state's."}, "notes": ["The gradients are for atoms at rest. Vzz is the tensor's principal value of largest size. A coupling is the size of eQVzz/h, for the isotope's tabulated quadrupole moment Q (Stone, IAEA, INDC(NDS)-0833, 2021).", "Spin–orbit coupling is left out, which can move the gradients at and beside Lu and Pt. In our tests it moved some heavy elements' by next to nothing, and Bi's in Bi₂Se₃ by over half.", "We haven't compared a gradient at Pt with measurement, so the known error doesn't cover it."], "caution": "Some of these results are doubtful; see the notes after them.", "structure": {"cell": {"a": 5.248, "c": 7.929}, "sites": [["Lu", "3c", 0.5, 0, 0], ["Pt", "6i", 0.1521, 0.3042, 0], ["B", "3d", 0.5, 0, 0.5]], "relaxed_in": "r²SCAN", "starting_structure": "a calculated one from the Materials Project"}, "values": {"sites": {"Lu": {"Vzz_1e21_V_per_m2": -12.9, "asymmetry": 0.45, "isotope": "175Lu", "quadrupole_coupling_size_MHz": 1086, "highest_NQR_line_MHz": 228}, "Pt": {"Vzz_1e21_V_per_m2": 16.6, "asymmetry": 0.33, "Vzz_axis": "at 84° to its shortest bond (to B)"}, "B": {"Vzz_1e21_V_per_m2": 1.09, "asymmetry": 0.16, "isotope": "11B", "quadrupole_coupling_size_MHz": 1.07, "highest_NQR_line_MHz": 0.537}}}, "ground_state": {"method": "r²SCAN", "program": "dft", "energy_above_hull_meV_per_atom": 0, "magnetic_order": "none"}, "notes_on_the_results": {"notes": ["By Löwdin's projections in the DFT code, Pt's d orbitals hold 8.86 electrons, and dxy + dx²−y² − (dxz + dyz)/2 − dz² is −0.17, with z along the axis of Vzz. These counts move charge from anions to cations, so they compare only between sites with like neighbours, and to about 0.03 electron. A positive imbalance makes Vzz more positive, but uneven p orbitals, which aren't counted, often outweigh it.", "The gradient at Pt is what is left of large parts that cancel.", "At Lu and B, a coarser mesh of k-points may change the gradient by up to a quarter, or by 0.04 × 10²¹ V/m² where it is small."]}, "run_times": {"this_property": ["r²SCAN single point with electric field gradients (12 atoms, 1,152 k-points): 2.4 min on 4 vCPUs (Intel Xeon).", "r²SCAN single point with electric field gradients on a coarser k-mesh as a check (12 atoms, 700 k-points): 51 s on 4 vCPUs (Intel Xeon).", "r²SCAN single point (12 atoms, 700 k-points): 58 s on 4 vCPUs (AMD EPYC).", "Together these used 17 vCPU-minutes."]}}